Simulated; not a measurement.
{"formula": "FrTi2Br7", "space_group": "P2_1/m", "property": "effective masses", "method": {"name": "r²SCAN+U+rVV10 without spin–orbit coupling or phonons, as the bare bands' conductivity masses, averaged over each edge's carriers at 300 K", "program": "The DFT code and BoltzTraP2 26.3.1"}, "notes": ["A carrier's mass is the harmonic mean over directions.", "The distance to the next band is the least at one k-point, among the states within 0.1 eV of the edge.", "The moments are held in their order, which a real crystal may have lost at 300 K. Another order, even of nearly the same energy, can halve or double a heavy mass.", "Values are capped at 50 mₑ. A heavier mass is only rough, and the interpolation's noise can make it far too light.", "These masses can depend strongly on the U, and with the same U two codes differed by a quarter in one of our tests. Real carriers in such a crystal may hop as small polarons, which are left out.", "Coordinates of k are in the reciprocal axes of the conventional cell.", "The remaining notes are on the crystal's structure and ground state.", "Nearly all the compounds of Fr from which the hull is built are copies of like elements' compounds, so a missing competing phase is likelier than usual.", "In our tests on five chlorides and bromides, the gap in r²SCAN with a U was up to 1.5 eV too narrow.", "r²SCAN+U+rVV10 can choose the wrong magnetic order, or give one to a crystal that really has none.", "A U can give moments to a compound with one d electron that really has none, as it does the metal SrVO₃, and VO₂, whose ions really pair."], "caution": "Some of these results are doubtful; see the notes after them.", "structure": {"cell": {"a": 6.657, "b": 12.357, "c": 7.635, "beta": 91.17}, "sites": [["Fr", "2e", 0.0675, 0.25, 0.3653], ["Ti", "4f", 0.4058, 0.1114, 0.8578], ["Br", "2e", 0.1023, 0.25, 0.8671], ["Br", "2e", 0.5574, 0.25, 0.0958], ["Br", "2e", 0.5651, 0.25, 0.6361], ["Br", "4f", 0.2512, 0.0025, 0.6267], ["Br", "4f", 0.2618, 0.5017, 0.1143]], "relaxed_in": "r²SCAN+U+rVV10 (U = 1.4 eV on Ti)", "starting_structure": "a guess, made by putting other elements into another crystal's structure, with its cell estimated from like compounds, by learned potentials and a fit to DFT's volumes"}, "values": {"electron_mass_mₑ": 18, "electron_masses_by_direction_mₑ": {"along c": 6.8, "along a": "over 50", "along b": "over 50"}, "electron_density_of_states_mass_mₑ": 11, "effective_density_of_conduction_states_at_300_K_per_cm3": 9.7e+20, "conduction_bottom_at": "zone-boundary point k = (0.5, 0.5, 0)", "distance_to_the_next_conduction_band_of_its_spin_eV": 0.09, "hole_mass_mₑ": "over 50", "hole_masses_by_direction_mₑ": {"along b": "over 50", "at 15° from a": "over 50", "at 15° from the normal to the ab plane": "over 50"}, "hole_density_of_states_mass_mₑ": 19, "effective_density_of_valence_states_at_300_K_per_cm3": 2.1e+21, "valence_top_at": "near k = (0.19, 0.5, −0.12)", "distance_to_the_next_valence_band_of_its_spin_eV": 0.0}, "ground_state": {"method": "r²SCAN+U+rVV10", "program": "dft", "energy_above_hull_meV_per_atom": 0, "magnetic_order": "antiferromagnetic"}, "notes_on_the_results": {"notes": ["Electrons, whose edge lies at the zone-boundary point k = (0.5, 0.5, 0): 6.76 mₑ along c, 70 along a and 110 along b, with a harmonic mean of 17.5. Their density-of-states mass, with all bands and valleys, is 11.4 mₑ. At the edge's own wavevector, the next band of its spin lies 0.15 eV higher. Among the states within 0.1 eV of the edge, that vertical distance falls to about 0.09 eV.", "Holes, whose edge lies at a point near k = (0.19, 0.5, −0.12): 51 mₑ along b, 87 at 15° from a and 210 at 15° from the normal to the ab plane, with a harmonic mean of 83. Their density-of-states mass, with all bands and valleys, is 18.9 mₑ. At the edge's own wavevector, the next band of its spin lies 0.04 eV lower. Among the states within 0.1 eV of the edge, that vertical distance falls to zero.", "HSE06 puts the conduction bottom at Γ, so the electrons' masses may differ from these.", "HSE06 puts the valence top at zone-boundary point k = (0.5, 0, −0.5), so the holes' masses may differ from these.", "A check of the slopes at some points suggests that the interpolation makes the holes about 12% too heavy."], "on_the_method": {"known_error": "We have no test on magnets or on bands as narrow as its electrons' and holes', whose masses depend strongly on the functional and the U, and whose real carriers often hop as small polarons."}}, "run_times": {"this_property": ["r²SCAN+U+rVV10 single point with band energies, 5 runs (20 atoms, 72 k-points, spin-polarised): from 2.2 min (bands at 1 k-point) to 14 min (bands at 320 k-points) on 16 vCPUs (Intel Xeon), summing to 41 min.", "BoltzTraP2, band interpolation and Boltzmann transport (20 atoms, 12 bands, 87 irreducible k-points): 5 s on 4 vCPUs (Intel Xeon).", "Together these used 11 vCPU-hours."]}}